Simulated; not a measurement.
{"material": "amorphous SiO₂/largely crystalline HfO₂ with an oxide layer of 50% Tc and 50% Yb", "family": "dipole layers between amorphous silica and largely crystalline hafnia", "design": {"dopant": "Tc", "codopant": "Yb", "share": 50}, "added_cations_1e14_per_cm2": {"Tc": 3.63, "Yb": 3.63}, "method": "Learned potentials made this structure. NEP89 quenched the two films, and PET-MAD relaxed them, and then, with every mass set to 25 u, melted the middle of the stack at 5000 K, held it at 3200 K for 4.5 ps, cooled it to 1400 K in 9 ps and then to 100 K, and relaxed it. r²SCAN in VASP at 420 eV (PAW, Γ point, dipole correction) then relaxed it for up to 12 steps, towards 0.12 eV/Å. Atoms tagged 0 stayed where the potentials put them, and those tagged 2 moved as one body. A threshold shift is the vacuum step of a blank, which is the same stack with a layer of HfO₂, less this stack's. The learned potential is poor for open 4f shells, so it melted Lu in place of Yb, and only the DFT relaxation tells the two apart. There Yb is trivalent, with its 4f electrons held in the core, so their levels are left out of the gap. In trials with Tc alone, no chain of bonds joined the silica to the hafnia in 8 of 11 cells. The shift of such a cell is that of two separate faces with the oxide between them, and not of a bonded gate stack. Our DFT code has no PAW file of Eu, Gd or Yb with 4f in the core, so VASP calculated these cells. The undoped ones are our DFT code's.", "check_against_measurements": "This method missed its check: for six elements, differences between mean shifts were 0.32 V off, where 0.25 was allowed and predicting no change gives 0.44. That supports a large change's direction, and not its size. The other quantities are unchecked. No measured shift was compared for Tc. No measured shift was compared for Yb.", "limits": "There is no silicon channel, gate metal or fixed charge, and the layer was put at the interface by hand. The potentials have no explicit long-range electrostatics. PET-MAD's energies favour large dipoles more than r²SCAN's do, so it probably exaggerates differences between layers. The slab's free faces can set its gap. The melt's height is fixed by an assumed volume for each oxide, which the added thickness mostly repeats.", "note": "This is one small glass. Its step scatters from glass to glass by 0.6 to 1.2 V, depending on the layer, so only the mean of many is a prediction. A state's shares are of its weight inside VASP's PAW spheres, and another division would give other shares.", "zero_of_the_shifts": "The blank only adds HfO₂ to HfO₂, which should shift nothing, yet its vacuum step lies 0.26 ± 0.05 V from that of the stack with no layer, for an unknown cause. So the zero of these shifts is unsure by about that much, and those from the blank were mostly more negative than the measured ones.", "r2SCAN": {"vacuum_step_hafnia_less_silica_eV": 0.052, "slab_gap_eV": 0.306, "highest_filled_state_shares": {"Si": 0.0, "O": 0.95, "Hf": 0.05, "Tc": 0.0, "Yb": 0.0}, "lowest_empty_state_shares": {"Si": 0.0, "O": 0.4, "Hf": 0.0, "Tc": 0.56, "Yb": 0.03}, "threshold_shift_V": -1.293, "largest_force_left_eV_per_angstrom": 0.458, "dopants": {"Tc": {"effective_coordination_number": 4.12, "oxygen_bond_angstrom": 1.737, "share_of_its_oxygens_on_Si": 0.17, "share_of_its_oxygens_on_Hf": 0.22}, "Yb": {"effective_coordination_number": 5.19, "oxygen_bond_angstrom": 2.191, "share_of_its_oxygens_on_Si": 0.17, "share_of_its_oxygens_on_Hf": 0.44}}, "Si_O_Si_bridges": 45, "oxygens_on_one_Si": 6, "O_O_bonds": 0}, "structure_from_the_learned_potentials": {"cell_angstrom": [10.5, 10.5, 31.0], "elements": "Si Si O O O O Si Si O Si Si Si O O Si O O O O O Si Si Si O Si Si O O Si Si O Si O O O O O Si Si O O O O O O O O O O O Si O Si O O O Si O O O Si O O O O O O O O Si Si O O O O O Hf Hf Hf O O O Hf O O O O O Hf O Hf O Hf O O O O Hf O O Hf O Hf Hf Hf O O Hf Hf O Hf O O O O O Hf O O O O O Hf Hf Hf O Hf O Hf O O O O O O Hf O O O O O Hf O Hf O Tc O O O O Yb O Yb Yb O Tc O O O O O O O Tc O O O Tc O Yb O O", "tags": "1110111010001000001010101001111100010000111001100100101001011110011001011121111112121222212121211222122211121122221211122121211222111122222211211111111111111111111111111111", "positions_angstrom": [[1.888, 1.424, 11.382], [8.114, 1.087, 9.301], [1.726, 5.542, 9.533], [2.651, 1.291, 7.328], [2.372, 10.478, 10.847], [3.0, 0.959, 16.01], [5.821, 8.002, 11.426], [8.625, 1.405, 6.218], [8.635, 6.963, 12.777], [2.862, 2.906, 7.258], [1.826, 6.92, 8.611], [10.411, 3.842, 6.168], [5.394, 6.544, 11.993], [6.499, 3.457, 7.492], [7.624, 4.631, 7.536], [4.256, 3.054, 6.337], [7.015, 5.874, 6.712], [8.949, 10.359, 5.796], [6.681, 8.775, 12.595], [7.37, 8.236, 5.67], [9.637, 0.323, 11.817], [3.783, 0.12, 7.365], [2.283, 4.081, 10.007], [3.461, 9.398, 6.334], [8.274, 8.524, 12.914], [7.291, 8.768, 8.876], [8.755, 1.414, 7.861], [9.634, 4.871, 13.909], [9.474, 4.035, 15.271], [7.564, 4.013, 10.396], [10.126, 0.442, 15.757], [5.726, 5.014, 12.431], [2.096, 7.242, 5.465], [6.136, 8.044, 7.986], [7.091, 1.838, 5.732], [4.652, 4.139, 13.245], [9.135, 4.276, 7.081], [0.604, 6.722, 5.952], [6.324, 7.329, 6.522], [3.176, 3.6, 8.717], [2.271, 3.627, 14.139], [0.546, 0.991, 12.212], [7.554, 2.437, 9.994], [7.843, 4.937, 9.099], [9.776, 2.42, 5.586], [7.015, 7.976, 10.273], [1.957, 8.176, 9.665], [1.421, 3.504, 6.751], [3.222, 7.095, 7.788], [8.675, 4.53, 11.481], [3.409, 7.758, 6.31], [8.639, 8.682, 7.917], [8.512, 5.36, 12.878], [4.869, 7.239, 5.801], [4.407, 8.678, 10.96], [10.0, 7.893, 5.687], [8.78, 8.806, 6.268], [1.47, 2.647, 10.34], [7.026, 10.352, 9.124], [6.107, 4.258, 11.045], [3.174, 3.562, 12.84], [7.017, 5.026, 13.43], [2.909, 4.432, 11.464], [5.224, 0.85, 7.141], [3.758, 9.966, 8.826], [8.39, 4.552, 16.356], [3.084, 2.0, 12.312], [0.204, 5.249, 5.332], [0.657, 6.54, 7.57], [3.125, 9.264, 10.108], [5.748, 2.313, 6.62], [9.315, 0.645, 10.282], [5.933, 7.8, 20.067], [6.006, 2.48, 21.892], [7.756, 2.52, 25.663], [8.847, 2.548, 14.91], [7.215, 6.05, 20.379], [4.59, 4.216, 21.525], [4.542, 7.744, 21.527], [3.162, 4.198, 19.917], [3.51, 9.518, 21.762], [2.506, 6.024, 25.657], [9.875, 7.818, 21.528], [10.197, 2.523, 25.606], [1.244, 2.474, 18.128], [7.758, 6.018, 25.658], [2.499, 9.524, 25.66], [10.151, 7.775, 23.649], [8.902, 7.772, 25.236], [8.711, 6.008, 21.796], [6.315, 9.52, 24.136], [0.773, 2.481, 21.998], [8.903, 0.769, 25.238], [0.791, 6.147, 21.826], [7.428, 4.266, 23.846], [2.184, 8.896, 15.357], [8.5, 0.642, 19.901], [3.649, 0.771, 25.236], [4.901, 0.77, 23.651], [7.43, 0.767, 23.85], [1.993, 2.474, 20.234], [4.902, 7.769, 23.649], [3.649, 7.773, 25.233], [3.652, 4.272, 25.237], [9.778, 0.815, 21.593], [6.025, 9.492, 22.051], [3.16, 0.753, 19.947], [1.066, 6.025, 24.13], [7.238, 9.497, 20.448], [6.007, 4.385, 20.158], [6.316, 6.019, 24.135], [7.429, 7.771, 23.848], [4.901, 4.27, 23.653], [10.153, 0.771, 23.65], [4.105, 3.98, 16.576], [10.198, 6.024, 25.603], [2.043, 5.895, 20.152], [9.15, 9.277, 17.95], [0.288, 8.463, 19.767], [2.179, 7.775, 23.842], [2.181, 0.774, 23.844], [3.501, 5.967, 21.687], [6.315, 2.517, 24.136], [7.106, 2.493, 20.008], [1.063, 9.524, 24.13], [2.943, 7.76, 20.031], [4.606, 0.776, 21.509], [10.193, 9.524, 25.605], [1.066, 2.523, 24.132], [2.504, 2.524, 25.662], [0.624, 0.775, 20.09], [0.25, 6.218, 18.922], [8.714, 9.536, 21.887], [6.029, 6.088, 22.035], [4.94, 9.52, 25.603], [8.903, 4.268, 25.233], [4.946, 2.52, 25.61], [4.948, 6.024, 25.609], [7.751, 9.52, 25.668], [2.18, 4.273, 23.846], [0.812, 9.48, 22.003], [9.777, 4.255, 21.545], [10.152, 4.269, 23.647], [2.016, 9.566, 20.312], [5.572, 6.035, 17.825], [9.76, 7.615, 18.114], [0.112, 7.534, 16.666], [2.721, 6.034, 17.926], [4.1, 6.576, 15.567], [8.709, 2.544, 21.623], [10.019, 4.144, 18.166], [8.849, 2.346, 17.877], [7.206, 2.796, 16.64], [10.112, 0.734, 18.221], [8.383, 6.64, 17.854], [2.8, 9.829, 16.603], [6.176, 2.614, 18.318], [7.209, 0.721, 15.659], [8.53, 9.243, 14.372], [3.472, 2.496, 21.739], [1.673, 9.849, 17.966], [8.488, 4.381, 19.805], [0.356, 4.014, 16.1], [4.145, 5.693, 16.992], [5.995, 0.613, 20.069], [4.262, 9.168, 17.095], [8.599, 0.933, 12.952], [8.705, 0.59, 14.796], [8.412, 7.779, 20.066], [2.21, 2.987, 16.126], [9.393, 9.23, 11.954], [0.642, 4.119, 20.077]]}, "structure_after_r2SCAN": {"cell_angstrom": [10.5, 10.5, 31.0], "elements": "Si Si O O O O Si Si O Si Si Si O O Si O O O O O Si Si Si O Si Si O O Si Si O Si O O O O O Si Si O O O O O O O O O O O Si O Si O O O Si O O O Si O O O O O O O O Si Si O O O O O Hf Hf Hf O O O Hf O O O O O Hf O Hf O Hf O O O O Hf O O Hf O Hf Hf Hf O O Hf Hf O Hf O O O O O Hf O O O O O Hf Hf Hf O Hf O Hf O O O O O O Hf O O O O O Hf O Hf O Tc O O O O Yb O Yb Yb O Tc O O O O O O O Tc O O O Tc O Yb O O", "tags": "1110111010001000001010101001111100010000111001100100101001011110011001011121111112121222212121211222122211121122221211122121211222111122222211211111111111111111111111111111", "positions_angstrom": [[1.903, 1.426, 11.419], [8.106, 1.093, 9.294], [1.748, 5.541, 9.534], [2.651, 1.291, 7.328], [2.43, 10.496, 10.884], [3.009, 1.334, 16.363], [5.816, 7.992, 11.412], [8.625, 1.405, 6.218], [8.665, 6.979, 12.785], [2.862, 2.906, 7.258], [1.826, 6.92, 8.611], [10.411, 3.842, 6.168], [5.387, 6.534, 11.959], [6.499, 3.457, 7.492], [7.624, 4.631, 7.536], [4.256, 3.054, 6.337], [7.015, 5.874, 6.712], [8.949, 10.359, 5.796], [6.672, 8.758, 12.588], [7.37, 8.236, 5.67], [9.625, 0.338, 11.784], [3.783, 0.12, 7.365], [2.292, 4.078, 10.031], [3.461, 9.398, 6.334], [8.265, 8.529, 12.898], [7.291, 8.768, 8.876], [8.755, 1.414, 7.861], [9.629, 4.842, 13.873], [9.44, 4.094, 15.277], [7.558, 4.012, 10.39], [9.978, 0.4, 15.811], [5.715, 5.01, 12.417], [2.096, 7.242, 5.465], [6.136, 8.044, 7.986], [7.091, 1.838, 5.732], [4.641, 4.153, 13.241], [9.135, 4.276, 7.081], [0.604, 6.722, 5.952], [6.324, 7.329, 6.522], [3.176, 3.6, 8.717], [2.304, 3.697, 14.28], [0.541, 0.966, 12.203], [7.551, 2.436, 9.992], [7.843, 4.937, 9.099], [9.776, 2.42, 5.586], [7.025, 7.972, 10.271], [1.954, 8.19, 9.658], [1.421, 3.504, 6.751], [3.222, 7.095, 7.788], [8.68, 4.542, 11.454], [3.409, 7.758, 6.31], [8.639, 8.682, 7.917], [8.522, 5.372, 12.851], [4.869, 7.239, 5.801], [4.413, 8.677, 10.946], [10.0, 7.893, 5.687], [8.78, 8.806, 6.268], [1.5, 2.628, 10.35], [7.026, 10.352, 9.124], [6.1, 4.241, 11.039], [3.132, 3.596, 12.935], [7.022, 5.041, 13.38], [2.847, 4.432, 11.522], [5.224, 0.85, 7.141], [3.758, 9.966, 8.826], [8.178, 4.568, 16.141], [3.026, 2.031, 12.415], [0.204, 5.249, 5.332], [0.657, 6.54, 7.57], [3.129, 9.27, 10.113], [5.748, 2.313, 6.62], [9.328, 0.657, 10.249], [5.602, 7.94, 20.116], [5.659, 2.577, 22.01], [7.379, 2.631, 25.704], [8.973, 2.518, 14.856], [6.869, 6.169, 20.383], [4.259, 4.341, 21.614], [4.234, 7.874, 21.601], [2.861, 4.352, 19.987], [3.184, 9.656, 21.856], [2.13, 6.136, 25.697], [9.5, 7.913, 21.556], [9.821, 2.634, 25.647], [1.12, 2.661, 18.207], [7.381, 6.13, 25.699], [2.123, 9.635, 25.701], [9.775, 7.886, 23.69], [8.526, 7.883, 25.276], [8.382, 6.119, 21.815], [5.939, 9.631, 24.176], [0.41, 2.588, 22.037], [8.527, 0.88, 25.279], [0.437, 6.256, 21.882], [7.052, 4.378, 23.887], [2.588, 9.222, 15.602], [8.249, 0.734, 19.862], [3.273, 0.882, 25.277], [4.525, 0.881, 23.692], [7.054, 0.878, 23.89], [1.698, 2.612, 20.31], [4.526, 7.88, 23.69], [3.273, 7.884, 25.274], [3.276, 4.383, 25.278], [9.475, 0.91, 21.62], [5.695, 9.596, 22.081], [2.88, 0.887, 20.038], [0.69, 6.136, 24.17], [6.917, 9.591, 20.47], [5.719, 4.406, 20.283], [5.939, 6.13, 24.175], [7.053, 7.882, 23.888], [4.525, 4.381, 23.694], [9.777, 0.882, 23.691], [4.279, 4.313, 16.675], [9.822, 6.135, 25.644], [1.766, 6.031, 20.327], [9.146, 9.31, 17.92], [0.088, 8.421, 19.82], [1.803, 7.886, 23.882], [1.804, 0.885, 23.885], [3.196, 6.087, 21.823], [5.938, 2.628, 24.177], [6.79, 2.605, 20.196], [0.687, 9.635, 24.171], [2.656, 7.888, 20.17], [4.282, 0.898, 21.59], [9.817, 9.635, 25.646], [0.69, 2.634, 24.173], [2.128, 2.635, 25.702], [0.357, 0.889, 20.139], [0.516, 6.278, 18.685], [8.379, 9.642, 21.878], [5.697, 6.214, 22.053], [4.564, 9.631, 25.644], [8.526, 4.379, 25.274], [4.57, 2.631, 25.65], [4.572, 6.135, 25.65], [7.375, 9.631, 25.709], [1.804, 4.384, 23.887], [0.444, 9.604, 22.028], [9.436, 4.372, 21.596], [9.776, 4.38, 23.688], [1.74, 9.691, 20.424], [6.085, 6.011, 18.166], [9.941, 7.738, 18.006], [0.383, 7.86, 16.633], [3.288, 6.472, 18.042], [4.879, 6.89, 15.839], [8.364, 2.638, 21.634], [9.808, 4.364, 18.232], [8.804, 2.495, 17.688], [7.038, 2.835, 16.634], [9.903, 0.861, 18.25], [8.735, 6.597, 17.647], [2.901, 10.188, 16.931], [6.118, 2.655, 18.34], [7.204, 0.792, 15.602], [8.53, 9.339, 14.316], [3.145, 2.632, 21.805], [1.586, 10.025, 18.103], [8.217, 4.521, 19.811], [0.259, 4.184, 16.178], [4.662, 5.957, 17.205], [5.719, 0.769, 20.172], [4.354, 9.698, 17.612], [8.58, 0.968, 12.898], [8.686, 0.675, 14.751], [8.088, 7.863, 20.042], [2.253, 3.376, 16.39], [9.354, 9.251, 11.919], [0.325, 4.257, 20.161]]}, "run_times": ["melt and quench of 2 cells with the learned potential PET-MAD, 64 runs (172 atoms): 3,918 to 6,129 s each on 4 vCPUs (AMD EPYC).", "r²SCAN relaxation in VASP, 125 runs (172 atoms): 1,512 to 23,569 s each on 16 vCPUs (AMD EPYC, Intel Xeon).", "HSE06 single point in VASP, 4 runs (172 atoms): 1,584 to 2,868 s each on 16 vCPUs (AMD EPYC).", "r²SCAN relaxation in VASP, with no result as it passed its time limit, 2 runs: 24,004 s each on 16 vCPUs (AMD EPYC)."]}